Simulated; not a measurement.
{"formula": "Mn2InCr3Se8", "space_group": "R-3m", "property": "phonon spectrum", "method": {"name": "harmonic phonons by finite displacements in r²SCAN", "program": "The DFT code for the forces and phonopy 4.13 for the interpolation, with our own scripts for the force constants and sums", "known_error": "In our tests of r²SCAN on magnetic insulators, mostly with a U, the highest optical frequency at Γ, without any longitudinal shift, was typically 1% from the measured one and at worst 35% (17 crystals), and the entropy, which lacks the spins' part, up to 22% too low (4)."}, "notes": ["The force constants are from frozen waves at 4 distinct wavevectors, on a superlattice that is at least 15 Å across.", "The LO–TO splitting is from Born charges and ε∞ found by perturbation theory with PBEsol+U, on the crystal as relaxed in PBEsol+U, with a U of 2.8 eV on Cr and 3.9 eV on Mn, so the longitudinal modes and the highest frequency are less sure than the rest.", "The optical frequencies at Γ are without the shift of the longitudinal modes.", "The sums over the modes are given whether or not the crystal survives to each temperature, and leave out anharmonicity, thermal expansion and the spins' part.", "An instability between the calculated wavevectors could be missed, as could a weak one to a uniform strain.", "The Debye temperature is that of a Debye spectrum with the same mean frequency, and can lie far from the usual one, which rests on the sound waves.", "The dispersion's lines are in the reciprocal axes of the conventional cell, and run from Γ up to the wave that doubles the primitive cell. A point with * is interpolated, which is least sure for the lowest branches, and can make a real mode imaginary. At ζ = 0 the longitudinal modes have their shift for that direction.", "Wavevectors q are in the reciprocal axes of the conventional cell.", "The remaining notes are on the crystal's structure and ground state.", "r²SCAN can choose the wrong magnetic order, or give one to a crystal that really has none."], "caution": "The crystal's structure or ground state is in some doubt; see the notes after the results.", "values": {"has_imaginary_modes": false, "highest_frequency_cm-1": 278, "optical_frequencies_at_gamma_cm-1": [66, 66, 77, 89, 93, 93, 105, 110, 110, 127, 127, 127, 127, 136, 138, 138, 165, 165, 172, 176, 178, 178, 201, 206, 212, 212, 217, 221, 221, 223, 223, 227, 234, 251, 251, 266, 270, 270, 274], "highest_longitudinal_frequency_at_gamma_cm-1": 275, "frequencies_at_zone_boundary_cm-1": {"q = (1/2, 0, 1/2)": [42, 43, 69, 70, 70, 80, 86, 91, 104, 115, 116, 121, 127, 129, 137, 139, 140, 142, 142, 145, 158, 166, 170, 171, 184, 185, 194, 210, 212, 213, 216, 224, 231, 232, 240, 242, 244, 245, 253, 258, 273, 276], "q = (0, 0, 3/2)": [44, 44, 54, 54, 83, 92, 100, 100, 110, 116, 122, 122, 126, 126, 131, 137, 137, 142, 149, 149, 159, 159, 170, 170, 170, 172, 210, 210, 220, 220, 220, 223, 223, 230, 230, 241, 248, 248, 258, 260, 260, 278], "q = (0, 1/2, 1)": [52, 58, 68, 69, 81, 91, 103, 103, 106, 113, 113, 115, 120, 129, 136, 138, 139, 141, 143, 148, 158, 162, 169, 174, 177, 181, 199, 209, 212, 217, 218, 220, 230, 236, 238, 243, 247, 249, 252, 258, 260, 264]}, "dispersion_cm-1": {"(ζ, 0, 0)": {"ζ = 0": [0, 0, 0, 66, 69, 77, 89, 93, 94, 105, 110, 110, 127, 127, 127, 127, 136, 138, 138, 165, 165, 171, 176, 178, 178, 201, 206, 212, 214, 217, 221, 223, 223, 223, 227, 234, 251, 262, 266, 270, 272, 274], "ζ = 3/4*": [42, 53, 59, 72, 79, 85, 90, 99, 101, 108, 110, 122, 128, 135, 138, 139, 140, 141, 147, 148, 154, 159, 170, 172, 176, 181, 205, 212, 214, 217, 218, 223, 224, 232, 235, 238, 246, 255, 256, 256, 268, 271], "ζ = 3/2": [52, 58, 68, 69, 81, 91, 103, 103, 106, 113, 113, 115, 120, 129, 136, 138, 139, 141, 143, 148, 158, 162, 169, 174, 177, 181, 199, 209, 212, 217, 218, 220, 230, 236, 238, 243, 247, 249, 252, 258, 260, 264]}, "(ζ, ζ, 0)": {"ζ = 0": [0, 0, 0, 66, 69, 77, 89, 93, 94, 105, 110, 110, 127, 127, 127, 127, 136, 138, 138, 165, 165, 171, 176, 178, 178, 201, 206, 212, 214, 217, 221, 223, 223, 223, 227, 234, 251, 262, 266, 270, 272, 274], "ζ = 1/3*": [47, 62, 68, 71, 82, 87, 91, 92, 100, 104, 121, 123, 131, 133, 136, 138, 140, 141, 142, 145, 149, 163, 170, 174, 181, 184, 194, 211, 211, 216, 217, 220, 232, 233, 240, 240, 248, 249, 254, 259, 263, 266], "ζ = 1/2": [52, 58, 68, 69, 81, 91, 103, 103, 106, 113, 113, 115, 120, 129, 136, 138, 139, 141, 143, 148, 158, 162, 169, 174, 177, 181, 199, 209, 212, 217, 218, 220, 230, 236, 238, 243, 247, 249, 252, 258, 260, 264]}, "(0, 0, ζ)": {"ζ = 0": [0, 0, 0, 66, 66, 77, 89, 93, 93, 105, 110, 110, 127, 127, 127, 127, 136, 138, 138, 165, 165, 171, 178, 178, 181, 206, 212, 212, 214, 218, 221, 221, 223, 223, 227, 234, 251, 251, 267, 270, 270, 275], "ζ = 3/4*": [28, 28, 62, 62, 62, 86, 86, 99, 99, 110, 111, 111, 127, 127, 135, 135, 139, 141, 141, 160, 162, 162, 175, 175, 175, 184, 213, 213, 217, 220, 220, 223, 223, 228, 232, 234, 249, 249, 263, 265, 265, 276], "ζ = 3/2": [44, 44, 54, 54, 83, 92, 100, 100, 110, 116, 122, 122, 126, 126, 131, 137, 137, 142, 149, 149, 159, 159, 170, 170, 170, 172, 210, 210, 220, 220, 220, 223, 223, 230, 230, 241, 248, 248, 258, 260, 260, 278]}}, "density_of_states": {"bin_width_cm-1": 20, "percent_of_modes": [0, 1, 4, 6, 8, 8, 13, 11, 9, 4, 10, 11, 10, 6]}, "mean_frequency_cm-1": 165, "mean_frequency_by_element_cm-1": {"Mn": 163, "In": 118, "Cr": 217, "Se": 151}, "debye_temperature_of_the_mean_frequency_K": 316, "widest_gap_cm-1": 0, "zero_point_energy_meV_per_atom": 30.6, "vibrational_free_energy_meV_per_atom": {"50 K": 30, "100 K": 26, "200 K": 7, "298 K": -23, "600 K": -158, "1000 K": -397}, "vibrational_entropy_J_per_K_mol_atoms": {"50 K": 3.5, "100 K": 11.4, "200 K": 24.8, "298 K": 33.9, "600 K": 50.8, "1000 K": 63.4}, "isochoric_heat_capacity_J_per_K_mol_atoms": {"50 K": 7.1, "100 K": 15.9, "200 K": 21.9, "298 K": 23.5, "600 K": 24.6, "1000 K": 24.8}, "isochoric_specific_heat_at_298_K_J_per_g_K": 0.325, "mean_on_site_force_constant_N_per_m": {"Mn": 97, "In": 120, "Cr": 157, "Se": 120}, "rms_displacement_along_one_axis_at_298_K_Å": {"Mn": 0.1, "In": 0.106, "Cr": 0.086, "Se": 0.092}, "rms_displacement_along_one_axis_at_0_K_Å": {"Mn": 0.048, "In": 0.041, "Cr": 0.043, "Se": 0.041}, "rms_displacement_by_axis_at_298_K_Å": {"Mn": {"c": 0.101, "perpendicular to c": 0.1}, "In": {"c": 0.09, "perpendicular to c": 0.113}, "Cr": {"c": 0.088, "perpendicular to c": 0.085}, "Se": {"c": 0.093, "perpendicular to c": 0.091}}}, "structure": {"cell": {"a": 7.613, "c": 18.903}, "sites": [["Mn", "6c", 0, 0, 0.3738], ["In", "3a", 0, 0, 0], ["Cr", "9d", 0.5, 0, 0.5], ["Se", "6c", 0, 0, 0.239], ["Se", "18h", 0.1578, 0.8422, 0.0922]], "relaxed_in": "r²SCAN", "starting_structure": "a calculated one, made by putting other elements into a structure from the Materials Project or the Crystallography Open Database and relaxing it with the learned potential PET-OMat"}, "ground_state": {"method": "r²SCAN", "program": "dft", "energy_above_hull_meV_per_atom": 19, "magnetic_order": "ferromagnetic"}, "notes_on_the_results": {"notes": ["The zone's boundary is listed only where a wave doubles the cell. The softest mode there has 50% of its kinetic energy on Se and 36% on In, and moves the atoms mostly perpendicular to c. In moves furthest.", "The spectrum has no gap wider than 6 cm⁻¹.", "The forces are those of its calculated ferromagnetic order at 0 K.", "The remaining notes are on the crystal's structure and ground state.", "The gap depends on the magnetic order: on the k-points of the final runs in r²SCAN, an order with opposed spins at +2.7 meV per Mn or Cr atom has a gap about 0.5 eV wider than the given order's.", "Without a U, the gap in r²SCAN of a compound with moments on an open d shell can be several times too narrow."]}, "run_times": {"this_property": ["r²SCAN single point, 49 runs (spin-polarised): from 23 s (14 atoms, 6×6×6 k-mesh) to 3.6 min (28 atoms, 108 k-points) on 16 vCPUs (AMD EPYC), summing to 2.0 h.", "PBEsol+U single point, 14 runs (14 atoms, spin-polarised): from 5 s (16 k-points, light settings) to 23 s (3×3×3 k-mesh) on 4 vCPUs, summing to 2.8 min.", "PBEsol+U search for the lowest filling of the orbitals, 2 runs (14 atoms, 2×2×2 k-mesh, spin-polarised, light settings): 13 s each on 4 vCPUs.", "PBEsol+U relaxation (14 atoms, 4×4×4 k-mesh, spin-polarised, 5 steps): 24 s on 4 vCPUs (Intel Xeon 6975P-C).", "PBEsol+U single point with band energies, 3 runs (14 atoms, 5×5×5 k-mesh, spin-polarised): from 25 s (bands at 33 k-points) to 60 s (bands at 61 k-points) on 4 vCPUs, summing to 2.1 min.", "PBEsol+U DFPT permittivity and Born charges with their ground state (14 atoms, 5×5×5 k-mesh, 7×7×7 k-mesh for the density and further k-points of its own for the field's response, spin-polarised): 2.2 min on 32 vCPUs (AMD EPYC).", "phonopy, phonon spectrum and thermal properties from given force constants (14 atoms): 4 s on 4 vCPUs (AMD EPYC).", "phonopy, phonon density of states from given force constants (14 atoms): 2 s on 4 vCPUs (AMD EPYC).", "phonopy, phonon dispersion from given force constants (14 atoms): 1 s on 4 vCPUs (AMD EPYC).", "Together these used 34 vCPU-hours."]}}